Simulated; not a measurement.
{"material": "Al₃Sc(111) on Ti-ended Ti₂AlC(0001) (211 MAX structure)", "family": "metal films on conducting carbides and nitrides", "design": {"metal": "Al3Sc(111)", "substrate": "Ti2AlC(0001):Ti"}, "interface": "Al₃Sc(111) on Ti-ended Ti₂AlC(0001) (211 MAX structure)", "metal_structure": "L1₂", "model": "A clean film on a clean face, at 0 K. It is strained to a common cell with at least six of its atoms to a layer, and never to a smaller one or a multiple of that, even where the two lattices match, so it usually meets the face at many different sites. The work of adhesion is the work to part them, or twice the metal's surface energy if that is less. The contact angle follows from it by the Young–Dupré equation.", "method": "r²SCAN+rVV10 with PAW at 450 eV, in the DFT code. The learned potential PET-MAD searched for the face's reconstruction and the film's placing, and DFT relaxed the lowest that it found, with the ceramic's lower half held and the film's outer layers rigid. There is no dipole correction. Each material's crystal and surface energy, and an insulator's band edges, were calculated once beforehand, and aren't among this design's timed runs.", "check_against_measurements": {"summary": "The work of adhesion was compared with published wetting, mostly read at second hand (Samsonov 1980, Xiao 1996, Nicholas 1998, Frage 2002, and others). Nearly all is of liquid drops, whose works were divided by 0.78, the median ratio of the liquids' measured tensions to the calculated surface energies. Only six pairs on these crystals were scored, too few for a verdict. Changes between Ag, Cu, Co and Ni on TiN were 0.89 J/m² off, against 1.68 for predicting none. The one change of substrate was 2.7 J/m² off, against a single doubtful angle for Co on ZrN, so the least change is supported only for a change of metal. On TiN and TiC, Ag, Cu, Co and Sn came out 0.5 to 1.2 J/m² too high. Pairs that reacted in the laboratory or were disputed were left out, though some are allowed here, such as Co on TiC. The angle was not scored, and the height is unchecked. Those six are all on the rock salt structure. Two that were found later, Cu on Mo₂C and Ag on Ti₂SnC, were missed by 0.1 and 0.2 J/m². The second was calculated to wet fully, so its value is just twice silver's surface energy. The other structures are unchecked, as are films of Sb, Bi and compounds.", "properties": {"work of adhesion": {"bar": "missed, with an error in a change of 1.30 J/m² where at most 0.45 was allowed, on 4 independent changes where 8 were needed", "least_change_taken_as_resolved": "1.5 J/m²"}}}, "warnings": ["This face's ending names its highest atoms, or an ionic crystal's highest cation, which needn't make up its whole outer plane.", "The film is perfectly ordered, and none of its elements is let gather at a face. Its contact angle is only formal."], "caution": "Some of these results are doubtful; see the notes after them.", "work_of_adhesion_J_per_m2": 3.0, "work_to_part_J_per_m2": 3.67, "work_to_part_before_sides_relax_J_per_m2": 3.82, "work_to_part_by_PET_MAD_J_per_m2": 3.41, "given_back_as_sides_relax_J_per_m2": {"film": 0.13, "ceramic": 0.03}, "contact_angle_degrees": 0, "metal_surface_energy_J_per_m2": 1.5, "ceramic_surface_energy_mean_of_both_faces_J_per_m2": 2.33, "first_layer_above_highest_ceramic_atom_angstrom": 2.46, "first_layer_to_nearest_ceramic_atom": {"Al–Al": {"least_angstrom": 7.01, "mean_angstrom": 7.1, "film_atoms": 12, "film_atoms_near_the_least": 12, "near_means_within_angstrom": 0.35}, "Al–Ti": {"least_angstrom": 2.68, "mean_angstrom": 2.73, "film_atoms": 12, "film_atoms_near_the_least": 12, "near_means_within_angstrom": 0.35}, "Al–C": {"least_angstrom": 3.53, "mean_angstrom": 3.73, "film_atoms": 12, "film_atoms_near_the_least": 12, "near_means_within_angstrom": 0.35}, "Sc–Al": {"least_angstrom": 7.29, "mean_angstrom": 7.35, "film_atoms": 4, "film_atoms_near_the_least": 4, "near_means_within_angstrom": 0.35}, "Sc–Ti": {"least_angstrom": 2.75, "mean_angstrom": 2.98, "film_atoms": 4, "film_atoms_near_the_least": 4, "near_means_within_angstrom": 0.35}, "Sc–C": {"least_angstrom": 3.9, "mean_angstrom": 3.98, "film_atoms": 4, "film_atoms_near_the_least": 4, "near_means_within_angstrom": 0.35}}, "in_the_top_angstrom_of_a_cell_of_the_bare_face": "1 Ti", "area_angstrom2": 104.7, "film_principal_strains": [-0.0471, -0.0471], "angle_as_laid_between_film_shortest_in_plane_bond_and_face_shortest_repeat_degrees": 13.9, "k_mesh": [3, 3, 1], "crystals": ["Ti₂AlC is indexed in P63/mmc, with a = 3.049 Å, c = 13.687 Å, as DFT relaxed it. It started from the Materials Project's entry mp-12990, which PET-MAD relaxed first.", "Al₃Sc is indexed in Pm-3m, with a = 4.079 Å, as DFT relaxed it. It started from the Materials Project's entry mp-2121, which PET-MAD relaxed first."], "structure_relaxed_by_PET_MAD": {"cell_angstrom": [[3.049, -10.563, 0.0], [10.673, -2.641, 0.0], [0.0, 0.0, 32.086]], "elements": ["Al", "Al", "Al", "Al", "Al", "Al", "Al", "Al", "Al", "Al", "Al", "Al", "Al", "Ti", "Ti", "Ti", "Ti", "Ti", "Ti", "Ti", "Ti", "Ti", "Ti", "Ti", "Ti", "Ti", "C", "C", "C", "C", "C", "C", "C", "C", "C", "C", "C", "C", "C", "Ti", "Ti", "Ti", "Ti", "Ti", "Ti", "Ti", "Ti", "Ti", "Ti", "Ti", "Ti", "Ti", "Al", "Al", "Al", "Al", "Al", "Al", "Al", "Al", "Al", "Al", "Al", "Al", "Al", "Ti", "Ti", "Ti", "Ti", "Ti", "Ti", "Ti", "Ti", "Ti", "Ti", "Ti", "Ti", "Ti", "C", "C", "C", "C", "C", "C", "C", "C", "C", "C", "C", "C", "C", "Ti", "Ti", "Ti", "Ti", "Ti", "Ti", "Ti", "Ti", "Ti", "Ti", "Ti", "Ti", "Ti", "Al", "Al", "Al", "Al", "Al", "Al", "Al", "Al", "Al", "Al", "Al", "Al", "Sc", "Sc", "Sc", "Sc", "Al", "Al", "Al", "Al", "Al", "Al", "Al", "Al", "Al", "Al", "Al", "Al", "Sc", "Sc", "Sc", "Sc", "Al", "Al", "Al", "Al", "Al", "Al", "Al", "Al", "Al", "Al", "Al", "Al", "Sc", "Sc", "Sc", "Sc", "Al", "Al", "Al", "Al", "Al", "Al", "Al", "Al", "Al", "Al", "Al", "Al", "Sc", "Sc", "Sc", "Sc"], "positions_angstrom": [[9.148, -8.803, 5.5], [6.098, -8.803, 5.5], [3.049, -8.803, 5.5], [7.623, -6.162, 5.5], [4.574, -6.162, 5.5], [12.197, -8.803, 5.5], [6.098, -3.521, 5.5], [3.049, -3.521, 5.5], [10.673, -6.162, 5.5], [7.623, -11.444, 5.5], [1.524, -0.88, 5.5], [9.148, -3.521, 5.5], [10.673, -11.444, 5.5], [10.672, -9.683, 7.73], [7.623, -9.683, 7.73], [4.574, -9.683, 7.73], [9.148, -7.042, 7.73], [6.098, -7.042, 7.73], [3.049, -7.042, 7.73], [7.623, -4.402, 7.73], [4.574, -4.402, 7.73], [1.524, -4.402, 7.73], [6.098, -1.761, 7.73], [3.049, -1.761, 7.73], [10.672, -4.402, 7.73], [12.197, -12.324, 7.73], [12.197, -10.564, 8.892], [9.148, -10.564, 8.892], [6.098, -10.564, 8.892], [10.673, -7.923, 8.892], [7.623, -7.923, 8.892], [4.574, -7.923, 8.892], [9.148, -5.282, 8.892], [6.098, -5.282, 8.892], [3.049, -5.282, 8.892], [7.623, -2.641, 8.892], [4.574, -2.641, 8.892], [1.524, -2.641, 8.892], [10.673, -2.641, 8.892], [9.148, -8.803, 10.03], [6.099, -8.803, 10.03], [3.049, -8.803, 10.03], [7.624, -6.162, 10.03], [4.574, -6.162, 10.03], [12.198, -8.803, 10.03], [6.099, -3.521, 10.03], [3.049, -3.521, 10.03], [10.673, -6.162, 10.03], [7.624, -11.444, 10.03], [1.525, -0.88, 10.03], [9.148, -3.521, 10.03], [10.673, -11.444, 10.03], [10.671, -9.672, 12.308], [7.632, -9.673, 12.308], [4.579, -9.678, 12.301], [9.147, -7.035, 12.313], [6.1, -7.039, 12.308], [3.044, -7.03, 12.301], [7.619, -4.408, 12.308], [4.566, -4.397, 12.304], [1.513, -4.386, 12.307], [6.1, -1.759, 12.304], [3.047, -1.748, 12.304], [10.666, -4.397, 12.309], [12.192, -12.326, 12.301], [9.162, -8.8, 14.595], [6.12, -8.804, 14.588], [3.048, -8.798, 14.564], [7.613, -6.167, 14.598], [4.569, -6.161, 14.577], [12.194, -8.774, 14.586], [6.098, -3.534, 14.574], [3.031, -3.506, 14.572], [10.667, -6.141, 14.598], [7.637, -11.427, 14.572], [1.52, -0.867, 14.578], [9.128, -3.531, 14.589], [10.677, -11.44, 14.576], [12.209, -10.547, 15.707], [9.178, -10.555, 15.746], [6.113, -10.551, 15.73], [10.691, -7.901, 15.758], [7.63, -7.939, 15.759], [4.575, -7.933, 15.709], [9.125, -5.27, 15.763], [6.084, -5.305, 15.75], [3.037, -5.262, 15.728], [7.615, -2.652, 15.73], [4.572, -2.634, 15.703], [1.505, -2.607, 15.75], [13.703, -13.191, 15.711], [10.736, -9.672, 16.898], [7.664, -9.726, 16.918], [4.558, -9.69, 16.858], [9.15, -7.039, 16.82], [6.07, -7.095, 16.902], [3.07, -7.034, 16.857], [7.554, -4.406, 16.921], [4.547, -4.39, 16.847], [1.551, -4.332, 16.914], [6.104, -1.774, 16.846], [3.062, -1.73, 16.846], [10.633, -4.336, 16.903], [12.181, -12.294, 16.856], [9.686, -9.672, 19.419], [15.192, -10.903, 19.234], [11.576, -14.865, 19.427], [16.792, -16.334, 19.206], [7.89, -11.623, 19.197], [13.393, -12.959, 19.236], [9.568, -16.706, 19.419], [14.795, -18.392, 19.419], [7.091, -8.857, 19.403], [12.517, -10.356, 19.24], [8.798, -14.178, 19.198], [14.213, -15.732, 19.442], [10.643, -12.256, 19.532], [15.978, -13.62, 19.534], [12.169, -17.552, 19.575], [17.53, -18.887, 19.534], [12.191, -11.833, 21.812], [6.832, -10.502, 21.816], [13.714, -17.134, 21.848], [8.375, -15.774, 21.83], [10.28, -13.813, 21.816], [15.615, -15.154, 21.837], [8.719, -8.537, 21.845], [14.072, -9.866, 21.817], [9.482, -11.171, 21.826], [14.836, -12.478, 21.807], [11.037, -16.431, 21.845], [16.36, -17.785, 21.811], [12.971, -14.474, 21.85], [7.598, -13.152, 21.798], [11.392, -9.223, 21.845], [6.058, -7.84, 21.84], [9.125, -12.711, 24.231], [14.461, -14.032, 24.231], [10.649, -17.993, 24.231], [15.986, -19.313, 24.231], [11.031, -10.73, 24.231], [16.367, -12.051, 24.231], [12.555, -16.012, 24.231], [17.892, -17.333, 24.231], [11.793, -13.371, 24.231], [17.129, -14.692, 24.231], [13.318, -18.653, 24.231], [18.654, -19.974, 24.231], [8.362, -10.07, 24.231], [13.699, -11.391, 24.231], [9.887, -15.352, 24.231], [15.224, -16.672, 24.231], [9.887, -9.63, 26.586], [15.224, -10.95, 26.586], [11.412, -14.912, 26.586], [16.748, -16.232, 26.586], [7.981, -11.611, 26.586], [13.318, -12.931, 26.586], [9.506, -16.892, 26.586], [14.842, -18.213, 26.586], [7.219, -8.97, 26.586], [12.555, -10.29, 26.586], [8.744, -14.252, 26.586], [14.08, -15.572, 26.586], [10.649, -12.271, 26.586], [15.986, -13.591, 26.586], [12.174, -17.553, 26.586], [17.511, -18.873, 26.586]]}, "structure_relaxed_by_DFT": {"cell_angstrom": [[3.049, -10.563, 0.0], [10.673, -2.641, 0.0], [0.0, 0.0, 32.086]], "elements": ["Al", "Al", "Al", "Al", "Al", "Al", "Al", "Al", "Al", "Al", "Al", "Al", "Al", "Ti", "Ti", "Ti", "Ti", "Ti", "Ti", "Ti", "Ti", "Ti", "Ti", "Ti", "Ti", "Ti", "C", "C", "C", "C", "C", "C", "C", "C", "C", "C", "C", "C", "C", "Ti", "Ti", "Ti", "Ti", "Ti", "Ti", "Ti", "Ti", "Ti", "Ti", "Ti", "Ti", "Ti", "Al", "Al", "Al", "Al", "Al", "Al", "Al", "Al", "Al", "Al", "Al", "Al", "Al", "Ti", "Ti", "Ti", "Ti", "Ti", "Ti", "Ti", "Ti", "Ti", "Ti", "Ti", "Ti", "Ti", "C", "C", "C", "C", "C", "C", "C", "C", "C", "C", "C", "C", "C", "Ti", "Ti", "Ti", "Ti", "Ti", "Ti", "Ti", "Ti", "Ti", "Ti", "Ti", "Ti", "Ti", "Al", "Al", "Al", "Al", "Al", "Al", "Al", "Al", "Al", "Al", "Al", "Al", "Sc", "Sc", "Sc", "Sc", "Al", "Al", "Al", "Al", "Al", "Al", "Al", "Al", "Al", "Al", "Al", "Al", "Sc", "Sc", "Sc", "Sc", "Al", "Al", "Al", "Al", "Al", "Al", "Al", "Al", "Al", "Al", "Al", "Al", "Sc", "Sc", "Sc", "Sc", "Al", "Al", "Al", "Al", "Al", "Al", "Al", "Al", "Al", "Al", "Al", "Al", "Sc", "Sc", "Sc", "Sc"], "positions_angstrom": [[9.148, -8.803, 5.5], [6.098, -8.803, 5.5], [3.049, -8.803, 5.5], [7.623, -6.162, 5.5], [4.574, -6.162, 5.5], [12.197, -8.803, 5.5], [6.098, -3.521, 5.5], [3.049, -3.521, 5.5], [10.673, -6.162, 5.5], [7.623, -11.444, 5.5], [1.524, -0.88, 5.5], [9.148, -3.521, 5.5], [10.673, -11.444, 5.5], [10.672, -9.683, 7.73], [7.623, -9.683, 7.73], [4.574, -9.683, 7.73], [9.148, -7.042, 7.73], [6.098, -7.042, 7.73], [3.049, -7.042, 7.73], [7.623, -4.402, 7.73], [4.574, -4.402, 7.73], [1.524, -4.402, 7.73], [6.098, -1.761, 7.73], [3.049, -1.761, 7.73], [10.672, -4.402, 7.73], [12.197, -12.324, 7.73], [12.197, -10.564, 8.892], [9.148, -10.564, 8.892], [6.098, -10.564, 8.892], [10.673, -7.923, 8.892], [7.623, -7.923, 8.892], [4.574, -7.923, 8.892], [9.148, -5.282, 8.892], [6.098, -5.282, 8.892], [3.049, -5.282, 8.892], [7.623, -2.641, 8.892], [4.574, -2.641, 8.892], [1.524, -2.641, 8.892], [10.673, -2.641, 8.892], [9.148, -8.803, 10.03], [6.099, -8.803, 10.03], [3.049, -8.803, 10.03], [7.624, -6.162, 10.03], [4.574, -6.162, 10.03], [12.198, -8.803, 10.03], [6.099, -3.521, 10.03], [3.049, -3.521, 10.03], [10.673, -6.162, 10.03], [7.624, -11.444, 10.03], [1.525, -0.88, 10.03], [9.148, -3.521, 10.03], [10.673, -11.444, 10.03], [10.67, -9.677, 12.308], [7.634, -9.674, 12.308], [4.579, -9.676, 12.304], [9.146, -7.038, 12.315], [6.1, -7.038, 12.308], [3.041, -7.033, 12.304], [7.619, -4.41, 12.309], [4.563, -4.398, 12.305], [1.512, -4.389, 12.309], [6.101, -1.763, 12.305], [3.049, -1.749, 12.305], [10.669, -4.4, 12.309], [12.194, -12.329, 12.304], [9.16, -8.8, 14.596], [6.113, -8.8, 14.579], [3.044, -8.795, 14.57], [7.608, -6.166, 14.598], [4.564, -6.158, 14.572], [12.189, -8.777, 14.58], [6.089, -3.533, 14.569], [3.031, -3.499, 14.57], [10.665, -6.138, 14.599], [7.638, -11.43, 14.568], [1.519, -0.865, 14.573], [9.13, -3.527, 14.581], [10.675, -11.439, 14.571], [12.21, -10.54, 15.711], [9.178, -10.558, 15.736], [6.11, -10.548, 15.716], [10.686, -7.899, 15.758], [7.626, -7.937, 15.756], [4.574, -7.936, 15.71], [9.121, -5.268, 15.759], [6.075, -5.304, 15.738], [3.034, -5.261, 15.717], [7.613, -2.65, 15.717], [4.568, -2.632, 15.712], [1.504, -2.599, 15.739], [13.695, -13.188, 15.712], [10.73, -9.682, 16.89], [7.661, -9.73, 16.899], [4.564, -9.7, 16.855], [9.145, -7.038, 16.848], [6.058, -7.087, 16.889], [3.072, -7.024, 16.854], [7.548, -4.403, 16.9], [4.542, -4.397, 16.852], [1.549, -4.328, 16.899], [6.11, -1.773, 16.848], [3.053, -1.721, 16.849], [10.64, -4.333, 16.892], [12.167, -12.297, 16.856], [9.68, -9.681, 19.418], [15.187, -10.898, 19.223], [11.606, -14.867, 19.377], [16.806, -16.337, 19.181], [7.893, -11.633, 19.172], [13.411, -12.949, 19.231], [9.579, -16.698, 19.411], [14.798, -18.411, 19.385], [7.086, -8.849, 19.367], [12.518, -10.374, 19.228], [8.797, -14.18, 19.178], [14.23, -15.747, 19.431], [10.649, -12.273, 19.518], [15.994, -13.622, 19.518], [12.177, -17.56, 19.6], [17.524, -18.89, 19.518], [12.196, -11.845, 21.816], [6.832, -10.51, 21.817], [13.714, -17.144, 21.859], [8.37, -15.779, 21.832], [10.286, -13.817, 21.816], [15.628, -15.156, 21.838], [8.722, -8.538, 21.856], [14.07, -9.874, 21.818], [9.487, -11.188, 21.832], [14.841, -12.482, 21.812], [11.046, -16.44, 21.858], [16.367, -17.795, 21.817], [12.983, -14.486, 21.803], [7.604, -13.161, 21.739], [11.39, -9.234, 21.801], [6.062, -7.84, 21.794], [9.127, -12.718, 24.221], [14.464, -14.039, 24.221], [10.652, -18.0, 24.221], [15.988, -19.32, 24.221], [11.033, -10.738, 24.221], [16.369, -12.058, 24.221], [12.558, -16.019, 24.221], [17.894, -17.34, 24.221], [11.795, -13.378, 24.221], [17.132, -14.699, 24.221], [13.32, -18.66, 24.221], [18.656, -19.981, 24.221], [8.365, -10.077, 24.221], [13.701, -11.398, 24.221], [9.89, -15.359, 24.221], [15.226, -16.68, 24.221], [9.89, -9.637, 26.576], [15.226, -10.958, 26.576], [11.414, -14.919, 26.576], [16.751, -16.239, 26.576], [7.984, -11.618, 26.576], [13.32, -12.938, 26.576], [9.508, -16.9, 26.576], [14.845, -18.22, 26.576], [7.221, -8.977, 26.576], [12.558, -10.297, 26.576], [8.746, -14.259, 26.576], [14.082, -15.579, 26.576], [10.652, -12.278, 26.576], [15.988, -13.598, 26.576], [12.176, -17.56, 26.576], [17.513, -18.88, 26.576]]}, "work_of_adhesion_is_capped": "The calculated work to part is larger than the metal's own work of cohesion, so the work of adhesion is the latter. The work to part is the interface's, and a margin of under about 0.1 J/m² doesn't settle which would break first.", "notes_on_the_results": {"known_limit": "The work to part is the strained film's, while the metal's surface energy is the unstrained one. The contact angle, the cap on the work of adhesion and any interface energy therefore mix the two, and may be biased where the strain changes the film's area by over 5%, as it does in this cell. The size of that bias wasn't calculated. "}, "run_times": ["search of a film's placings with PET-MAD (168 atoms): 82 s on 16 vCPUs (AMD EPYC).", "r²SCAN+rVV10 relaxation of a slab, 5 runs (64 to 168 atoms): 35 to 335 s each on 16 vCPUs (AMD EPYC, Intel Xeon)."]}